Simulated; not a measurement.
{"formula": "ScGe", "space_group": "Cmcm", "property": "thermal expansion", "method": {"name": "the quasi-harmonic approximation to first order (Grüneisen's relation), by finite displacements in r²SCAN", "program": "The DFT code for the forces and stresses, with our own scripts for the phonons and their sums", "known_error": "In our test of r²SCAN on 24 metals, mostly elements, the mean coefficient near 300 K was typically 10% from the measured one, and nine in ten were within 27%, while along an axis r²SCAN and PBEsol differed by up to 7 × 10⁻⁶/K in seven metals, and by 17 in a layered one."}, "notes": ["The phonons are frozen waves at 3 special wavevectors, in supercells of up to 16 atoms, with the crystal pulled and pushed by up to 0.8%.", "The modes and the stiffness are kept as at 0 K, so above 300 K a real crystal's coefficient usually rises further than these do.", "The full quasi-harmonic approximation, which lets the crystal soften as it swells, is no surer than the first order. Here the full approximation takes each frequency as a straight line in the strain. In our test on seven cubic crystals, a fifth to a third of its rise over the first-order value came from that simplification.", "In our test, a finer set of wavevectors typically moved the Grüneisen parameter of a group of modes by under 0.1, but by up to 0.4, and its mean frequency by up to 6%.", "The listed modes are at the volume of 0 K, and their Grüneisen parameters are for pressure from all sides. A single mode's is less sure than a group's, above all at a low frequency.", "In a metal the axes are much less sure than their mean.", "Left out are defects, melting and other changes of phase, and any anharmonicity beyond the modes' shift with strain.", "A mean coefficient is over the directions, and at one temperature unless a range is named. The bulk moduli are Reuss's bound. Those at 0 and 300 K are the static lattice's at those temperatures' volumes, so they have only the softening that comes from swelling. The modes are grouped by frequency, and their Grüneisen parameters are weighted by heat capacity. Those, the thermal pressures and any compliances are at the volume of 0 K with zero-point motion, and the mean coefficient is the thermal pressure over three times the modulus there.", "Wavevectors q are in the reciprocal axes of the conventional cell."], "caution": "Some of these results are doubtful; see the notes after them.", "values": {"mean_linear_expansion_at_300_K_1e-6_per_K": 11.4, "expansion_by_axis_at_300_K_1e-6_per_K": {"a": 7.0, "b": 12.0, "c": 15.2}, "thermal_pressure_by_axis_at_300_K_MPa_per_K": {"a": 2.9, "b": 3.3, "c": 3.6}, "compliances_at_0_K_per_TPa": {"S11": 7.71, "S22": 4.8, "S33": 6.94, "S12": -1.08, "S13": -3.21, "S23": -0.17}, "mean_linear_expansion_by_temperature_1e-6_per_K": {"100 K": 6.8, "200 K": 10.4, "300 K": 11.4, "400 K": 11.8, "500 K": 12.0, "700 K": 12.2, "1000 K": 12.4, "1300 K": null}, "mean_linear_expansion_from_300_to_1000_K_1e-6_per_K": 12.1, "fully_quasi_harmonic_expansion_at_300_K_1e-6_per_K": 12.0, "electrons_part_of_expansion_1e-6_per_K": 0.1, "mean_gruneisen_parameter_at_300_K": 1.59, "mean_frequency_by_third_of_the_modes_cm-1": {"lowest": 121, "middle": 188, "highest": 244}, "gruneisen_parameter_by_third_of_the_modes": {"lowest": 1.4, "middle": 1.7, "highest": 1.8}, "part_of_mean_expansion_by_third_of_the_modes_1e-6_per_K": {"lowest": 3.3, "middle": 4.0, "highest": 4.0}, "thermal_pressure_at_300_K_MPa_per_K": 3.2, "zero_point_swelling_percent_of_volume": 0.5, "volume_at_300_K_Å3_per_atom": 19.28, "density_at_300_K_g_per_cm3": 5.06, "static_bulk_modulus_GPa": 97, "bulk_modulus_at_0_K_GPa": 95, "bulk_modulus_at_300_K_GPa": 93, "heat_capacity_at_constant_pressure_at_300_K_J_per_K_mol_atoms": 24.0, "specific_heat_at_300_K_J_per_g_K": 0.408, "electrons_part_of_heat_capacity_J_per_K_mol_atoms": 0.3, "calculated_wavevectors": [{"at": "q = (0, 0, 1/4)", "percent_of_zone": 25.0, "modes_as_cm-1_and_gruneisen_parameter": [[56, 1.4], [93, 1.8], [119, 1.6], [137, 1.5], [149, 1.4], [159, 1.7], [216, 1.6], [227, 1.81], [245, 1.66], [247, 2.01], [250, 1.59], [256, 1.67]]}, {"at": "q = (0, 1, 1/4)", "percent_of_zone": 25.0, "modes_as_cm-1_and_gruneisen_parameter": [[114, 1.3], [118, 1.3], [118, 1.3], [132, 1.6], [167, 1.8], [177, 1.99], [202, 2.07], [218, 1.81], [227, 1.61], [237, 1.61], [245, 1.65], [257, 1.7]]}, {"at": "q = (1/2, 1/2, 1/4)", "percent_of_zone": 50.0, "modes_as_cm-1_and_gruneisen_parameter": [[114, 1.1], [124, 1.6], [136, 1.1], [152, 1.0], [156, 1.6], [164, 1.6], [212, 1.66], [212, 1.97], [234, 1.72], [236, 1.88], [247, 1.75], [250, 1.92]]}]}, "structure": {"cell": {"a": 4.013, "b": 10.085, "c": 3.768}, "sites": [["Sc", "4c", 0, 0.1364, 0.25], ["Ge", "4c", 0, 0.4102, 0.25]], "relaxed_in": "r²SCAN", "starting_structure": "a calculated one from the Materials Project"}, "ground_state": {"method": "r²SCAN", "program": "dft", "energy_above_hull_meV_per_atom": 0, "magnetic_order": "none"}, "notes_on_the_results": {"notes": ["The wavevectors were chosen by the learned potentials PET-OMAD and PET-MAD, which give 11.6 and 11.3 × 10⁻⁶/K for the mean coefficient, on structures that the potentials relaxed and DFT didn't. In our tests such a set typically missed a denser one's mean coefficient by 1%, and one time in ten by 4%, and an axis by three times as much.", "By 1300 K its length along an axis has changed by over 1.7%, beyond which this first-order theory isn't trusted. At face value, and if the crystal stays solid, its mean coefficient is 12.5 × 10⁻⁶/K at 1300 K, which isn't counted as a result.", "No mode at these wavevectors has a negative Grüneisen parameter.", "In DFT the crystal has no imaginary mode at the wavevectors that were calculated for these numbers, near the volume that zero-point motion gives it. The electrons are smeared by 0.25 eV, which can hide an instability that comes from states near the Fermi level. The crystal is stable throughout the zone in the learned potentials PET-OMAD, PET-MAD and PET-OMat, on structures that the potentials relaxed and DFT didn't.", "A separate calculation of its harmonic spectrum, by frozen waves, found no imaginary mode at its own wavevectors."]}, "run_times": {"this_property": ["The learned potential PET-OMAD, relaxation, and quasi-harmonic phonons in supercells (4-atom unit cell): 89 s on 4 vCPUs (AMD EPYC).", "The learned potential PET-MAD, relaxation, and quasi-harmonic phonons in supercells (4-atom unit cell): 2.5 min on 4 vCPUs (AMD EPYC).", "The learned potential PET-OMat, relaxation, and quasi-harmonic phonons in supercells (4-atom unit cell): 87 s on 4 vCPUs (AMD EPYC).", "r²SCAN single point, 20 runs (4 atoms, 1,760 k-points): from 18 s to 51 s (533 eV cutoff) on 4 vCPUs (AMD EPYC), summing to 9.3 min.", "r²SCAN single point, 42 runs (16 atoms, 96 k-points): 19 to 48 s each on 16 vCPUs (AMD EPYC), summing to 20 min.", "Together these used 6.2 vCPU-hours."]}}